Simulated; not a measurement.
{"formula": "HfS2", "space_group": "P-3m1", "property": "a dopant's or impurity's charge states, levels and formation energy", "of": {"defect": "interstitial Si"}, "series": ["Guests between the atoms in HfS2 (P-3m1)", "Si between the atoms in different crystals"], "results": {"r²SCAN+rVV10": {"method": {"name": "r²SCAN+rVV10 supercell at one k-point, searched from several starting structures in PBEsol, corrected for its size, and set against HSE06's band edges, with the energies of the states that are stable or nearly so from a larger supercell of 108 atoms at four k-points", "program": "VASP 6.6.1 for the supercells and the alignment of the band edges, and our DFT code for the host's permittivities, gap in HSE06 and competing phases, with our own scripts for the search, the relaxations and the size correction", "known_error": "As it's run here, against 10 measured levels of interstitials (all in Si or Ge), this method was 0.08 eV off on average, or 7% of the gap (18% at worst), where guessing mid-gap is 27% off. Any that it didn't find in the gap (2) count as at its edge. That passed our mark. The tests of the method as it's run here weren't blind: the calculation, and our rules for which values count, were refined after results on those cases had been seen, though nothing was fitted to them. Formation energies were checked only for 8 interstitial 3d metals in Si, and were 0.43 eV (16%) from measured ones on average, and mostly too low.", "formation_energies": "They are VASP's, all lowered by 0.04 eV, which is our DFT code's difference from it on single points at a charge of +2, each with its own elements. That is because VASP's PAW files here are lighter."}, "values": {"host_band_gap_in_HSE06_eV": 1.85, "stable_charges": [4, 2, 1], "further_charges_may_be_stable": true, "transition_levels": [{"charges": "+4/+2", "above_valence_band_eV": 0.73, "below_conduction_band_eV": 1.12}, {"charges": "+2/+1", "above_valence_band_eV": null, "below_conduction_band_eV": null}], "formation_energy_with_fermi_level_at_valence_band_top_eV": {"+4": -2.78, "+2": -1.32, "+1": null}, "formation_energy_with_fermi_level_in_mid_gap_eV": 0.54, "growth_for_these_energies": {"favours_the_defect": "most", "chemical_potentials_from_elements_at_0_K_eV": {"Si": 0.0}, "in_equilibrium_with": ["elemental Si"]}}, "bader_charges": {"method": "Bader's partition of r²SCAN+rVV10's density in our DFT code, on VASP's structures and spins, in units of e. They are usually much smaller than formal charges.", "by_the_cell's_charge": {"+4": {"guest": 2.62, "nearest_neighbours": [{"element": "S", "count": 4, "mean_charge": -1.23, "in_the_perfect_crystal": -1.12}]}, "+2": {"guest": 1.62, "nearest_neighbours": [{"element": "S", "count": 3, "mean_charge": -1.21, "in_the_perfect_crystal": -1.12}]}}}, "second_code": {"method": "Our DFT code repeated the stable states in r²SCAN+rVV10 as single points on VASP's structures and spins, with its own PAW files and its own energies of the elements. It then searched each for a lower electronic state, with the spin free and the atoms held. The structures, the band edges, any change in a larger supercell and any hydrogen-like estimate are taken from the first calculation, so those aren't checked.", "formation_energy_from_the_elements_in_mid_gap": {"VASP_eV": 0.57, "dft_eV": 0.54, "difference_as_percent": -6.6}, "search_by_charge": {"+4": "It found no state more than 0.05 eV lower.", "+2": "It found no state more than 0.05 eV lower."}}}, "HSE06": {"method": {"name": "HSE06 supercell at one k-point, with the atoms relaxed from where r²SCAN+rVV10 left them after a search in PBEsol, and corrected for its size, with r²SCAN+rVV10's changes of energy in a larger supercell of 108 atoms at four k-points", "program": "Our DFT code, after the semilocal runs in VASP 6.6.1, with our own scripts for the search, the relaxations and the size correction", "known_error": "As it's run here, against 9 measured levels of interstitials (all in Si or Ge), this method was 0.13 eV off on average, or 12% of the gap (28% at worst), where guessing mid-gap is 26% off. Any that it didn't find in the gap (2) count as at its edge. That missed our pass mark, since it lacked over a fifth of the levels. It gave no value for 1 more. The tests of the method as it's run here weren't blind: the calculation, and our rules for which values count, were refined after results on those cases had been seen, though nothing was fitted to them."}, "values": {"host_band_gap_eV": 1.86, "stable_charges": null, "transition_levels": [{"charges": "+4/+2", "above_valence_band_eV": null, "below_conduction_band_eV": null}, {"charges": "+2/+1", "above_valence_band_eV": null, "below_conduction_band_eV": null}, {"charges": "+1/0", "above_valence_band_eV": null, "below_conduction_band_eV": null}]}}, "DD-RSH-CAM": {"method": {"name": "DD-RSH-CAM supercell at one k-point, with the atoms relaxed from where r²SCAN+rVV10 left them after a search in PBEsol, and corrected for its size, with r²SCAN+rVV10's changes of energy in a larger supercell of 108 atoms at four k-points", "program": "Our DFT code, after the semilocal runs in VASP 6.6.1, with our own scripts for the search, the relaxations and the size correction", "known_error": "As it's run here, against 9 measured levels of interstitials (all in Si or Ge), this method was 0.23 eV off on average, or 20% of the gap (54% at worst), and mostly too high, where guessing mid-gap is 26% off. Any that it didn't find in the gap (2) count as at its edge. That missed our pass mark, since it lacked over a fifth of the levels. It gave no value for 1 more. The tests of the method as it's run here weren't blind: the calculation, and our rules for which values count, were refined after results on those cases had been seen, though nothing was fitted to them."}, "values": {"host_band_gap_eV": 2.07, "stable_charges": null, "transition_levels": [{"charges": "+4/+2", "above_valence_band_eV": null, "below_conduction_band_eV": null}, {"charges": "+2/+1", "above_valence_band_eV": null, "below_conduction_band_eV": null}, {"charges": "+1/0", "above_valence_band_eV": null, "below_conduction_band_eV": null}]}}}, "agreement": "This defect has settled charges or levels only in r²SCAN+rVV10, so no other functional confirms them.", "formation_energy_from_the_elements_in_mid_gap": {"about": "The guest comes from its element at 0 K, and any atom that it replaces returns to its own, so no compound limits their chemical potentials. The Fermi level is in the middle of HSE06's gap, and each method has its own lowest charge there. The elements have r²SCAN's structures and magnetic orders in each method, but for weak moments and moves worth under 0.05 eV, and any change that r²SCAN found in a larger supercell is added in each. Unless it's noted otherwise, the r²SCAN and rev-vdW-DF2 values are VASP's, shifted by our DFT code's difference from it on single points in r²SCAN. The HSE06 value comes from the same code and supercells as its levels, with no dispersion forces. The rev-vdW-DF2 value comes from single points in VASP on r²SCAN's structures and spins, at each charge within 0.5 eV of the lowest in r²SCAN. HSE06's and rev-vdW-DF2's formation energies haven't been checked against measurements.", "r²SCAN+rVV10": {"program": "VASP, shifted towards our DFT code", "charge": 2, "energy_eV": 0.54}, "HSE06": {"no_value": "It isn't settled in this method."}, "rev-vdW-DF2": {"program": "VASP, shifted towards our DFT code", "charge": 2, "energy_eV": 0.33}, "agreement": {"on_the_sign": "they agree", "spread_eV": 0.21, "spread_as_percent_of_the_mean_size": 48}}, "explaining_quantities": {"about": "These are for the first supercell, and the charges that came out stable, except those whose energy is only an estimate. Each functional relaxes from the last one's structure, and stops once it's predicted to gain under 8 meV more (16 in r²SCAN, after its first step), so distances may be a few hundredths of an Å off its own minimum, or still the last one's. One k-point can split bonds that should be equal, by as much as 6% for a soft centre in a narrow gap, and so a splitting of that size doesn't show a real distortion. A guest's move off its site may be false too. Orbitals are Kohn–Sham ones at the supercell's one k-point, which misses the band edges, and count from that functional's own valence-band top with no correction for the cell's charge, so they aren't transition levels. The nearest atoms needn't all be bonded.", "host_band_edges_on_r²SCAN+rVV10's_structure_with_the_mean_potentials_aligned": {"r²SCAN+rVV10": {"valence_band_top_eV": 0.0, "conduction_band_bottom_eV": 1.35}, "HSE06": {"valence_band_top_eV": -0.3, "conduction_band_bottom_eV": 1.55}}, "host_static_permittivity_in_r²SCAN_principal_values": [5.4, 35.5, 35.5], "r²SCAN+rVV10": {"moments_and_shares": "within VASP's atomic spheres", "by_charge": {"+4": {"nearest_atoms_Å": {"S": [2.14, 2.14, 2.17, 2.26]}, "largest_move_of_a_host_atom_Å": 2.86, "the_cell's_moment_μB": 0, "highest_filled_orbital": {"eV": -0.3, "percent_on_the_guest": 0}, "lowest_empty_orbital": {"eV": 1.34, "percent_on_the_guest": 5}}, "+2": {"nearest_atoms_Å": {"S": [2.23, 2.23, 2.24], "Hf": [2.74]}, "largest_move_of_a_host_atom_Å": 2.46, "the_cell's_moment_μB": 0, "highest_filled_orbital": {"eV": 0.39, "percent_on_the_guest": 18}, "lowest_empty_orbital": {"eV": 1.5, "percent_on_the_guest": 0}}}}, "HSE06": {"moments_and_shares": "Hirshfeld's and Voronoi's, in our DFT code", "by_charge": {"+4": {"is_settled": false, "nearest_atoms_Å": {"S": [2.13, 2.13, 2.16, 2.24]}, "largest_move_of_a_host_atom_Å": 2.87, "the_cell's_moment_μB": 0, "highest_filled_orbital": {"eV": -0.31, "percent_on_the_guest": 0}, "lowest_empty_orbital": {"eV": 1.89, "percent_on_the_guest": 5}}, "+2": {"is_settled": false, "nearest_atoms_Å": {"S": [2.22, 2.22, 2.23], "Hf": [2.72]}, "largest_move_of_a_host_atom_Å": 2.46, "the_cell's_moment_μB": 0, "highest_filled_orbital": {"eV": 0.43, "percent_on_the_guest": 20}, "lowest_empty_orbital": {"eV": 2.02, "percent_on_the_guest": 0}}}}, "DD-RSH-CAM": {"moments_and_shares": "Hirshfeld's and Voronoi's, in our DFT code", "by_charge": {"+4": {"is_settled": false, "nearest_atoms_Å": {"S": [2.13, 2.13, 2.16, 2.24]}, "largest_move_of_a_host_atom_Å": 2.87, "the_cell's_moment_μB": 0, "highest_filled_orbital": {"eV": -0.31, "percent_on_the_guest": 0}, "lowest_empty_orbital": {"eV": 2.1, "percent_on_the_guest": 5}}, "+2": {"is_settled": false, "nearest_atoms_Å": {"S": [2.22, 2.22, 2.23], "Hf": [2.72]}, "largest_move_of_a_host_atom_Å": 2.47, "the_cell's_moment_μB": 0, "highest_filled_orbital": {"eV": 0.44, "percent_on_the_guest": 20}, "lowest_empty_orbital": {"eV": 2.23, "percent_on_the_guest": 0}}}}}, "structure": {"host": {"relaxed_in": "r²SCAN+rVV10", "relaxed_by": "our DFT code", "cell": {"a": 3.63, "c": 5.88}, "sites": [["Hf", "1a", 0, 0, 0], ["S", "2d", "1/3", "2/3", 0.2446]], "starting_structure": "a calculated one from the Materials Project"}, "defect_in_r²SCAN+rVV10": {"supercell_vectors_Å": [[10.891, 0.0, 0.0], [5.446, 9.432, 0.0], [0.0, 0.0, 11.76]], "the_16_nearest_atoms_from_the_guest_by_charge_Å": {"+4": [["S", -1.54, 1.24, -0.82], ["S", 0.3, -1.96, -0.82], ["S", 1.84, 1.06, -0.45], ["S", -1.14, -0.66, 1.84], ["S", 2.21, -0.98, 2.39], ["S", 0.24, 2.41, 2.39], ["Hf", -1.54, -3.1, 0.67], ["Hf", -3.46, 0.22, 0.68], ["Hf", 0.46, 0.27, 3.63], ["Hf", 2.13, -3.02, 0.81], ["Hf", -1.55, 3.35, 0.81], ["S", -3.33, -1.92, -0.67], ["Hf", 3.91, 0.13, 0.89], ["Hf", 2.07, 3.32, 0.9], ["S", -1.55, -0.88, -3.62], ["S", 2.21, -0.87, -3.62]], "+2": [["S", 0.0, -1.96, -1.05], ["S", -1.7, 0.99, -1.05], ["S", 1.72, 1.0, -1.03], ["Hf", 0.02, 0.02, 2.74], ["S", -1.96, -1.12, 1.81], ["S", 2.02, -1.11, 1.83], ["S", 0.03, 2.32, 1.86], ["Hf", 1.85, -3.15, 0.28], ["Hf", -1.81, 3.18, 0.29], ["Hf", -1.83, -3.17, 0.28], ["Hf", -3.67, 0.01, 0.28], ["Hf", 1.87, 3.19, 0.29], ["Hf", 3.7, 0.03, 0.29], ["S", -3.61, -2.08, -1.15], ["S", 0.02, 4.18, -1.13], ["S", 3.64, -2.06, -1.14]]}}}, "notes": {"on all the methods": ["Charges from +4 to 0 were calculated, in a supercell of 54 atoms whose images lie 10.9 Å apart. There, at one mean-value k-point, away from Γ, VASP relaxed 73 defect structures with PBEsol, and then, with r²SCAN+rVV10, the best at each charge that the defect held. A relaxation stops, often at its first step in the second functional, once it is predicted to gain under 4 meV more in the first or 8 meV in the second (16 after its first step), and that gain is counted. One that runs out of steps may have up to 50 meV left. The size correction (after Kumagai and Oba) uses a static permittivity of 5 to 36 by axis. Of the structures in PBEsol, 36 began from random places, at charges of +4, +3 and +2. Where PBEsol left other forms near the best there, the lowest few were relaxed in r²SCAN+rVV10 too. Last, six in PBEsol began from the best structure of a nearby charge. That stage found no clearly lower state that is counted. Since the first supercell's size can decide between close structures, three more of them, at a charge of +4, were relaxed in r²SCAN+rVV10 in a larger one too. No clearly lower state came of that.", "Only its likeliest places and some random ones were calculated, so a lower one may have been missed.", "A guest that takes a host atom's site, and leaves that atom between the others, can count as this defect too, but the search often misses such forms. The values aren't compared with those of the two as separate defects, which may cost less.", "At a charge of +2 it has in effect taken one Hf's site in the first supercell, so the atom without a site is the host's.", "At a charge of +4 it has pushed one Hf so far that it may have taken that atom's site, and left that atom as the interstitial. The two may then cost less apart.", "At a charge of +4 the larger supercell changed the energy by far more than is usual, so the two cells may have relaxed to different structures, and the energies and levels there are less sure.", "Only the nearest neighbours are listed, so longer bonds may be left out.", "Every value leaves out spin–orbit coupling, which in r²SCAN+rVV10 hardly changes the host's gap.", "The host was relaxed with its symmetry kept. On a coarser k-mesh that both codes took, VASP's gap with the supercell's PAW files differs from our DFT code's in HSE06 by −0.019 eV (−1.0%), and in DD-RSH-CAM by −0.070 eV (−3.4%). The conduction-band bottom is set by our DFT code's gap, so depths below it from VASP's cells would change by as much against VASP's own.", "DD-RSH-CAM's share of exact exchange comes from the electronic permittivity in r²SCAN, and wasn't made self-consistent. Fitted to the screening in the random-phase approximation on r²SCAN's bands, its inverse range is 1.31 Å⁻¹.", "The search can still miss a lower structure. In 91 settled defects of a random sample, twelve further random starting structures at each charge that they held lowered the least energy at some Fermi level by over 0.1 eV in 11, in r²SCAN's first supercell. The median of those falls was 0.4 eV (17% of the gap), and the largest 1.9 eV. Counting unstable charges too, 27 of 424 states fell by over 0.1 eV. This record's values include no such further random structures.", "To scale any error here, 0.1 eV is 5.4% of this crystal's gap in HSE06. The tests and other runs of ours that the methods' notes cite mostly used earlier builds of the programs."], "on r²SCAN+rVV10": ["Aligned by the mean electrostatic potential, HSE06's valence-band top lies 0.30 eV below r²SCAN+rVV10's, and its conduction-band bottom 0.20 eV above r²SCAN+rVV10's, whose gap is 1.35 eV with the supercell's settings. Unless it is said below, a deep level stays put while those edges move, so its depth changes by that edge's shift.", "With r²SCAN+rVV10, VASP also relaxed the states that are stable or nearly so in a larger supercell, of 108 atoms whose images lie 13.9 Å apart, and corrected them likewise. That changed their energies by +1.82 eV at +4 and +0.45 eV at +2. In that cell they and the perfect crystal were last relaxed with four k-points in place of one, which by itself changed their energies by up to 0.02 eV. The results include those changes, while the structures are the first cell's. Any other charge takes the change of the nearest one that was repeated. Counting from the valence-band top, the first cell alone gave (+4/+2) unsettled at 1.41 eV; (+2/+1) not settled; (+1/0) not settled. A still larger cell might move the formation energy by up to as much again, either way.", "The level (+4/+2) is where those two charges cross, but the charge +3 may be stable between them, since the search for a trapped electron found, as its lowest, one that has at most a quarter of its orbital on any one atom, and whose depth this method can't give. The charge of +2 may not be stable at all, since the state at a charge of +3 may lie lower. The level (+2/+1) isn't settled: at a charge of +1, its electron might trap itself in so polar a crystal, and no distortion that would trap it was calculated. It isn't known whether the defect can turn negative.", "At a charge of +2, it has 3 S at 2.23 Å, and one Hf atom has moved 2.5 Å away from it. At a charge of +4, it has 4 S at 2.14 to 2.26 Å, and one Hf atom has moved 2.9 Å away from it.", "At a charge of 0 it or the atoms near it can rearrange, but the best such structure that was found misses being stable by 0.55 eV where it comes nearest: it has 6 S at 2.64 to 2.70 Å and 2 Hf at 2.69 Å.", "These further numbers aren't settled. A state at a charge of +3 isn't counted, since a carrier might trap itself more deeply. If it is counted, then by r²SCAN+rVV10's own states, at +4, +3, +2 and 0, the metastable (+4/+3) lies 0.70 eV below the conduction-band bottom. At a charge of +3 the search for a trapped electron found one that is bound by 0.11 eV, but only 20% of it lies on its leading atom. The distortion that traps the electron costs 1.33 eV, so that its light would peak at 0.42 eV. With a calculated band mass of 0.63 free-electron masses, a hydrogen-like model would bind the electron at a charge of +1 by roughly 0.096 eV.", "Whether a charge more negative than +1 is stable isn't known, since that turns on an energy that this method can't give.", "These numbers aren't settled, and are only for information. With the Fermi level at the valence-band top, the formation energy came out at 0.44 eV or less at a charge of +1 and 2.27 eV or less at 0. A bound isn't a run's energy, but that of the next charge with a weakly bound carrier added.", "With the Fermi level less than 0.69 eV above the valence-band top its energy is below zero, so it would form until it had pushed the Fermi level back.", "The chemical potentials rest on energies at 0 K in r²SCAN+rVV10, by our DFT code, of the elements, the host and any competing phases, each relaxed within its symmetry and searched for lower magnetic states in small cells. Those phases were picked from lists of known and predicted crystals by earlier calculations and learned potentials' estimates, so one may have been missed. Unmeasured cells that seem to be only the host with a little of the guest weren't counted."], "on HSE06": ["Our DFT code then relaxed the perfect cell and four of the defect's structures in HSE06, on the same lattice but without dispersion forces. The perfect cell's atoms moved by up to 0.01 Å, which gained 0.01 eV, and the defect's structures were given the same moves beforehand. The valence-band top and the gap of 1.86 eV are HSE06's by our DFT code for the crystal's own cell, whose atoms were relaxed likewise, but on a k-mesh and with its symmetry kept. That widened the gap by 0.01 eV.", "At each structure's end our DFT code searched for a lower electronic state, with the net spin free. The atoms were held in that search, so it can miss a state that is lower only once they have moved. For the states that count it found none more than 0.03 eV lower.", "With r²SCAN+rVV10, VASP also relaxed the states that are stable or nearly so in a larger supercell, of 108 atoms whose images lie 13.9 Å apart, and corrected them likewise. That changed their energies by +1.82 eV at +4 and +0.45 eV at +2. In that cell they and the perfect crystal were last relaxed with four k-points in place of one, which by itself changed their energies by up to 0.02 eV. HSE06 wasn't run in that cell, and its energies at those charges are given the same changes. Any other charge takes the change of the nearest one that was repeated.", "As the Fermi level rises through the gap, the defect's charge seems to go from +4 to +2, then +1, then 0. (+4/+2) isn't settled: at a charge of +3, the search for a trapped electron found, as its lowest, one that has at most a quarter of its orbital on any one atom, and whose depth this method can't give. Whatever that state's energy, the charges +4 and +2 cross 0.76 eV above the valence-band top and 1.11 eV below the conduction-band bottom. The charge of +2 may not be stable at all, since the state at a charge of +3 may lie lower. (+2/+1) isn't settled: at a charge of +1, its electron might trap itself in so polar a crystal, and no distortion that would trap it was calculated. (+1/0) isn't settled: at a charge of +1, its electron might trap itself in so polar a crystal, and no distortion that would trap it was calculated. It isn't known whether the defect can turn negative.", "Counting from the valence-band top, the study from r²SCAN+rVV10's energies, in HSE06's gap of 1.85 eV on r²SCAN's structure, has (+4/+2) unsettled at 0.73 eV; (+2/+1) not settled; (+1/0) not settled. Not all of that study's levels are settled.", "At a charge of +2, it has 3 S at 2.22 Å, and one Hf atom has moved 2.5 Å away from it. At a charge of +4, it has 4 S at 2.13 to 2.24 Å, and one Hf atom has moved 2.9 Å away from it.", "At a charge of 0 it can rearrange, but the best such structure that was found misses being stable by 0.66 eV where it comes nearest: it has 6 S at 2.65 to 2.70 Å and 2 Hf at 2.66 Å.", "The defect's own relaxation in HSE06 gained 0.03 eV at +4, 0.03 eV at +2 and 0.03 eV at 0.", "These further numbers aren't settled. A state at a charge of +3 isn't counted, since a carrier is held only weakly or loosely, and a distortion that wasn't calculated might trap it. If it is counted, then by HSE06's own states, at +4, +3, +2 and 0, the metastable (+4/+3) lies 0.62 eV below the conduction-band bottom, and the uncounted state at a charge of +3 misses being stable by 0.49 eV."], "on DD-RSH-CAM": ["Our DFT code then relaxed the perfect cell and four of the defect's structures in DD-RSH-CAM, on the same lattice but without dispersion forces. The perfect cell's atoms moved by up to 0.01 Å, which gained 0.02 eV, and the defect's structures were given the same moves beforehand. The valence-band top and the gap of 2.07 eV are DD-RSH-CAM's by our DFT code for the crystal's own cell, whose atoms were relaxed likewise, but on a k-mesh and with its symmetry kept. That hardly changed the gap. DD-RSH-CAM's share of exact exchange falls from 100% at short range to 13% at long range, which is the inverse of the crystal's electronic permittivity, and is half way between at 0.4 Å. Where a band edge is made of d levels whose shell isn't full, DD-RSH-CAM's gap can be far too wide: by 1 to 3 eV in the monoxides from MnO to NiO (Liu et al., 2020, J. Phys.: Condens. Matter 32, 015502). In our tests it is 0.7 eV too wide in TiO₂, whose shell is empty, and in LiCoO₂, whose cobalt has no moment, it is 6.5 eV where HSE06 gives 4.2.", "At each structure's end our DFT code searched for a lower electronic state, with the net spin free. The atoms were held in that search, so it can miss a state that is lower only once they have moved. For the states that count it found none more than 0.03 eV lower.", "With r²SCAN+rVV10, VASP also relaxed the states that are stable or nearly so in a larger supercell, of 108 atoms whose images lie 13.9 Å apart, and corrected them likewise. That changed their energies by +1.82 eV at +4 and +0.45 eV at +2. In that cell they and the perfect crystal were last relaxed with four k-points in place of one, which by itself changed their energies by up to 0.02 eV. DD-RSH-CAM wasn't run in that cell, and its energies at those charges are given the same changes. Any other charge takes the change of the nearest one that was repeated.", "As the Fermi level rises through the gap, the defect's charge seems to go from +4 to +2, then +1, then 0. (+4/+2) isn't settled: at a charge of +3, the search for a trapped electron found, as its lowest, one that has at most a quarter of its orbital on any one atom, and whose depth this method can't give. Whatever that state's energy, the charges +4 and +2 cross 0.89 eV above the valence-band top and 1.18 eV below the conduction-band bottom. The charge of +2 may not be stable at all, since the state at a charge of +3 may lie lower. (+2/+1) isn't settled: at a charge of +1, its electron might trap itself in so polar a crystal, and no distortion that would trap it was calculated. (+1/0) isn't settled: at a charge of +1, its electron might trap itself in so polar a crystal, and no distortion that would trap it was calculated. It isn't known whether the defect can turn negative.", "Counting from the valence-band top, the study from r²SCAN+rVV10's energies, in HSE06's gap of 1.9 eV, has (+4/+2) unsettled at 0.73 eV; (+2/+1) not settled; (+1/0) not settled. Not all of that study's levels are settled.", "At a charge of +2, it has 3 S at 2.22 Å, and one Hf atom has moved 2.5 Å away from it. At a charge of +4, it has 4 S at 2.13 to 2.24 Å, and one Hf atom has moved 2.9 Å away from it.", "At a charge of 0 it can rearrange, but the best such structure that was found misses being stable by 0.48 eV where it comes nearest: it has 6 S at 2.64 to 2.70 Å and 2 Hf at 2.68 Å.", "The defect's own relaxation in DD-RSH-CAM gained 0.03 eV at +4, 0.02 eV at +2 and 0.02 eV at 0.", "These further numbers aren't settled. A state at a charge of +3 isn't counted, since a carrier is held only weakly or loosely, and a distortion that wasn't calculated might trap it. If it is counted, then by DD-RSH-CAM's own states, at +4, +3, +2 and 0, the metastable (+4/+3) lies 0.69 eV below the conduction-band bottom, and the uncounted state at a charge of +3 misses being stable by 0.49 eV."]}, "run_times": ["HSE06 single point, with a search for lower states, in our DFT code (54 atoms): 207 s on 8 vCPUs (AMD EPYC).", "HSE06 relaxation, with a search for lower states, in our DFT code, 5 runs (54 to 55 atoms): 173 to 1,914 s each on 8 vCPUs (AMD EPYC, Intel Xeon).", "HSE06 band edges of the host in our DFT code (3 atoms): 7 s on 16 vCPUs (AMD EPYC).", "HSE06 relaxation of the host's own cell in our DFT code (3 atoms): 13 s on 8 vCPUs (Intel Xeon).", "HSE06 band edges of the host in our DFT code (3 atoms): 11 s on 8 vCPUs (AMD EPYC).", "DD-RSH-CAM single point, with a search for lower states, in our DFT code (54 atoms): 289 s on 8 vCPUs (AMD EPYC).", "DD-RSH-CAM relaxation, with a search for lower states, in our DFT code, 5 runs (54 to 55 atoms): 166 to 1,680 s each on 8 vCPUs (AMD EPYC, Intel Xeon).", "DD-RSH-CAM band edges of the host in our DFT code (3 atoms): 7 s on 16 vCPUs (AMD EPYC).", "DD-RSH-CAM relaxation of the host's own cell in our DFT code (3 atoms): 11 s on 8 vCPUs (AMD EPYC).", "DD-RSH-CAM band edges of the host in our DFT code (3 atoms): 16 s on 8 vCPUs (Intel Xeon).", "HSE06 single point of a reference in our DFT code (2 atoms): 7 s on 8 vCPUs (AMD EPYC).", "r²SCAN+rVV10 single point, with a search for lower states, in our DFT code, 3 runs (54 to 55 atoms): 87 to 132 s each on 8 vCPUs (Intel Xeon).", "r²SCAN+rVV10 single point of a reference in our DFT code (2 atoms): 7 s on 8 vCPUs (Intel Xeon)."]}